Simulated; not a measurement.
{"material": "amorphous Sn₆₄Zn₃₆ oxide", "nominal_atomic_percent": {"O": 62.12, "Sn": 24.24, "Zn": 13.64}, "how_its_cells_were_made": "The learned potential PET-MAD-S 1.6 cooled 6 melts of about 99 atoms (starting temperature 3200 to 4000 K) at 72 to 210 K/ps, with its pressure corrected to DFT's, to 45% of their starting temperature, and then to 300 K in a few ps. VASP, in r²SCAN+rVV10 without spin, then relaxed each glass's atoms and volume at 0 K. Springs kept the hot anions from pairing. So fast a quench leaves more disorder than a real glass has, and the composition may really crystallise or unmix.", "cell": "Number 4 of 6. One cell's values scatter about the glass's.", "atoms_in_the_cell": {"O": 61, "Sn": 24, "Zn": 13}, "structure": {"method": "A learned potential's quench, last relaxed in r²SCAN+rVV10 by our DFT code.", "cubic_cell_side_angstrom": 10.669, "positions_angstrom": {"O": [[6.06, 1.8, 6.21], [3.21, 6.21, 1.53], [9.93, 4.96, 6.93], [7.38, 4.04, 5.88], [4.0, 4.54, 6.06], [8.43, 9.03, 2.27], [6.59, 4.02, 8.76], [5.82, 4.95, 3.79], [10.23, 6.99, 8.69], [10.05, 7.35, 3.72], [4.33, 3.0, 8.19], [2.14, 8.21, 9.7], [7.31, 7.03, 9.48], [1.46, 5.09, 5.16], [7.95, 0.0, 4.6], [6.07, 6.07, 6.82], [1.38, 10.18, 6.92], [2.11, 5.33, 7.77], [9.87, 1.39, 9.58], [4.17, 0.92, 0.6], [0.84, 2.87, 0.7], [4.59, 9.0, 9.42], [8.81, 7.53, 5.99], [2.81, 3.43, 2.64], [3.84, 7.91, 7.06], [9.36, 6.82, 0.69], [5.41, 10.1, 5.39], [4.15, 1.41, 3.91], [10.44, 9.93, 4.04], [4.47, 6.27, 9.42], [1.02, 2.92, 8.27], [3.09, 3.53, 10.47], [9.37, 9.98, 8.07], [8.98, 5.19, 4.4], [0.93, 8.19, 1.71], [2.86, 9.7, 4.16], [6.71, 7.72, 4.36], [8.84, 3.93, 1.78], [3.67, 7.01, 4.26], [10.07, 9.52, 0.03], [7.16, 2.24, 3.18], [7.78, 1.53, 0.36], [9.68, 1.6, 6.5], [9.42, 4.13, 9.75], [6.78, 8.93, 7.57], [5.92, 3.84, 0.66], [5.83, 10.47, 2.59], [3.54, 8.91, 1.64], [2.16, 2.28, 5.66], [1.26, 7.53, 5.96], [3.92, 0.22, 7.4], [7.15, 9.51, 0.06], [5.57, 7.31, 1.22], [1.8, 0.47, 1.76], [1.09, 5.71, 10.43], [0.7, 5.04, 2.61], [9.62, 0.97, 1.97], [6.58, 0.75, 8.97], [10.31, 2.8, 4.2], [7.56, 6.07, 2.26], [1.84, 0.44, 9.27]], "Sn": [[0.3, 7.66, 10.45], [0.21, 0.93, 7.89], [1.47, 3.42, 4.04], [10.42, 6.29, 5.48], [5.63, 7.43, 8.24], [9.57, 2.56, 0.55], [5.91, 0.04, 7.23], [7.16, 5.9, 5.09], [2.91, 6.32, 6.08], [6.89, 4.01, 2.34], [8.49, 10.61, 9.73], [7.5, 7.69, 0.91], [5.76, 3.77, 6.94], [9.56, 5.78, 2.45], [2.03, 4.58, 1.16], [2.35, 1.65, 0.11], [3.84, 7.61, 0.16], [0.27, 4.96, 8.68], [8.53, 8.75, 4.26], [2.79, 9.49, 8.26], [0.05, 9.99, 1.95], [3.74, 0.04, 2.47], [6.11, 0.99, 4.28], [2.65, 3.43, 7.23]], "Zn": [[7.94, 5.25, 9.41], [4.7, 4.4, 9.85], [5.46, 10.44, 10.47], [6.52, 2.51, 9.97], [9.26, 3.4, 5.89], [8.81, 8.13, 7.85], [7.67, 0.34, 2.02], [1.21, 9.3, 5.17], [3.26, 0.6, 5.5], [4.85, 6.24, 2.74], [9.65, 1.04, 4.55], [2.43, 7.83, 2.9], [4.84, 8.45, 4.79]]}}, "density": {"method": "The volume that VASP's r²SCAN+rVV10 gave after the learned potential's quench.", "known_error": "It was 4% from the measured density (root mean square) in 45 oxide glasses and dense films.", "g_per_cm3": 6.39}, "thermal_conductivity": {"method": "Calculated by the harmonic theory of Allen and Feldman, in r²SCAN+rVV10 without spin, by our plane-wave PAW DFT code. That relaxed the cell's atoms again at its volume, to 0.003 eV/Å, and found its force constants by perturbation theory, at 500 eV and Γ. They were interpolated to 4×4×4 wavevectors, with the long-ranged forces of the Born charges. A mode's diffusivity sums its couplings to the others by the heat flux, and we gave that sum's delta function a Gaussian's standard deviation of 1 meV, which is four spacings of the lower half of the modes. The modes have Bose–Einstein statistics, and the structure is frozen at every temperature. Anharmonicity, the long free paths of sound waves, any electrons' heat and a film's interfaces are left out.", "known_error": "It usually reads low, and it failed its check on films. For about 55 bulk oxide glasses at room temperature, it gave a median 0.8 of the measured value, and 0.65 to 1.1 for eight in ten. About a quarter of those were measured as diffusivities, which we multiplied by our own heat capacities. For 19 oxide and nitride films the median was 0.8 too, but that range was 0.5 to 1.6, and it predicted the changes between one laboratory's films no better than assuming none. In–Zn and In–Ga–Zn oxides read 0.45 to 0.75, and no oxide of Hf or Zr could be checked. Other temperatures are nearly unchecked, and the cold values can be much lower still, as Si₃N₄'s was at 100 K.", "at_300_k_w_per_m_k": 0.838, "along_x_y_and_z_at_300_k_w_per_m_k": [0.839, 0.846, 0.83], "by_temperature_w_per_m_k": {"100 K": 0.458, "150 K": 0.61, "200 K": 0.715, "250 K": 0.787, "300 K": 0.838, "400 K": 0.901, "500 K": 0.935, "600 K": 0.955}}, "dielectric_response": {"method": "Perturbation theory in r²SCAN+rVV10 by our DFT code, on a shifted 2×2×2 mesh, with the ions' part from the harmonic modes at Γ. One soft mode can dominate that part in a cell.", "known_error": "These weren't themselves checked against measurements. In 356 oxide cells both constants were a median 2% above those of a method in VASP, whose static constant erred by about 25% against measured oxides. That one was 1.6 to 1.8 times too high for five of nine films with much La or Zr, and only 0.4 to 0.6 of the four highest measured constants, those of Nb₂O₅, SrTa₂O₆, LaLuO₃ and a bismuth borate.", "electronic_dielectric_constant": 4.28, "static_dielectric_constant": 14.7, "mean_born_charges_e": {"O": -2.07, "Sn": 4.04, "Zn": 2.24}}, "notes_on_the_results": {"remarks": ["1 of the 6 melts showed Bragg peaks at first, and ended amorphous only when cooled again, faster."]}, "run_times": ["r²SCAN+rVV10 relaxation, perturbation theory with a field and Allen–Feldman sums in our DFT code (98 atoms): 672 s on 16 vCPUs (AMD EPYC)."]}